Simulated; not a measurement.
{"formula": "ReOCl4", "space_group": "P2_1/c", "property": "electric field gradients and quadrupole couplings", "method": {"name": "r²SCAN+rVV10", "program": "dft", "known_error": "In our tests on 74 crystals, none a known magnet or with a U, 83 quadrupole couplings lay typically 10% from the measured ones, but small ones can be far off, and in four salts with nearly degenerate d orbitals Fe's Mössbauer splittings were mostly 1.6 to 3 times too large."}, "notes": ["The gradients are for atoms at rest. Vzz is the tensor's principal value of largest size. A coupling is the size of eQVzz/h, for the isotope's tabulated quadrupole moment Q (Stone, IAEA, INDC(NDS)-0833, 2021). A site's number counts its element's sites in the structure's order. The gradients are calculated with harder PAW data than usual, which can change the gradients at elements other than Re by about a tenth.", "Spin–orbit coupling is left out, which can move the gradients at and beside Re. In our tests it moved some heavy elements' by next to nothing, and Bi's in Bi₂Se₃ by over half.", "The gradients are those of the magnetic state, whose order, uneven filling of the orbitals or slight distortion can give a site a gradient or an asymmetry that the structure's symmetry forbids. Where it makes a site's atoms differ, the largest is given. An NQR line leaves out the hyperfine field of that order, which would split it.", "The remaining notes are on the crystal's structure and ground state.", "r²SCAN+rVV10 can choose the wrong magnetic order, or give one to a crystal that really has none."], "caution": "The crystal's structure or ground state is in some doubt; see the notes after the results.", "values": {"sites": {"Re1": {"Vzz_1e21_V_per_m2": 52.4, "asymmetry": 0.09, "Vzz_axis": "towards a neighbouring O", "isotope": "187Re", "quadrupole_coupling_size_MHz": 2457, "highest_NQR_line_MHz": 736}, "Re2": {"Vzz_1e21_V_per_m2": 51.1, "asymmetry": 0.09, "Vzz_axis": "towards a neighbouring O", "isotope": "187Re", "quadrupole_coupling_size_MHz": 2398, "highest_NQR_line_MHz": 718}, "O1": {"Vzz_1e21_V_per_m2": -1.42, "asymmetry": 0.57, "isotope": "17O", "quadrupole_coupling_size_MHz": 0.881, "highest_NQR_line_MHz": 0.25}, "O2": {"Vzz_1e21_V_per_m2": -1.42, "asymmetry": 0.35, "isotope": "17O", "quadrupole_coupling_size_MHz": 0.876, "highest_NQR_line_MHz": 0.257}, "Cl1": {"Vzz_1e21_V_per_m2": 19.2, "asymmetry": 0.47, "isotope": "35Cl", "quadrupole_coupling_size_MHz": 38.0, "highest_NQR_line_MHz": 19.7}, "Cl2": {"Vzz_1e21_V_per_m2": 18.8, "asymmetry": 0.37, "isotope": "35Cl", "quadrupole_coupling_size_MHz": 37.1, "highest_NQR_line_MHz": 19.0}, "Cl3": {"Vzz_1e21_V_per_m2": 18.6, "asymmetry": 0.58, "isotope": "35Cl", "quadrupole_coupling_size_MHz": 36.7, "highest_NQR_line_MHz": 19.4}, "Cl4": {"Vzz_1e21_V_per_m2": 18.9, "asymmetry": 0.45, "isotope": "35Cl", "quadrupole_coupling_size_MHz": 37.4, "highest_NQR_line_MHz": 19.3}, "Cl5": {"Vzz_1e21_V_per_m2": 19.0, "asymmetry": 0.41, "isotope": "35Cl", "quadrupole_coupling_size_MHz": 37.6, "highest_NQR_line_MHz": 19.3}, "Cl6": {"Vzz_1e21_V_per_m2": 18.9, "asymmetry": 0.3, "isotope": "35Cl", "quadrupole_coupling_size_MHz": 37.4, "highest_NQR_line_MHz": 19.0}, "Cl7": {"Vzz_1e21_V_per_m2": 18.8, "asymmetry": 0.38, "isotope": "35Cl", "quadrupole_coupling_size_MHz": 37.0, "highest_NQR_line_MHz": 19.0}, "Cl8": {"Vzz_1e21_V_per_m2": 19.4, "asymmetry": 0.46, "isotope": "35Cl", "quadrupole_coupling_size_MHz": 38.4, "highest_NQR_line_MHz": 19.9}}}, "structure": {"cell": {"a": 12.229, "b": 5.616, "c": 18.131, "beta": 114.05}, "sites": [["Re", "4e", 0.0933, 0.0978, 0.4184], ["Re", "4e", 0.4068, -0.0073, 0.8319], ["O", "4e", 0.1809, 0.2163, 0.8966], ["O", "4e", 0.3219, 0.691, 0.3571], ["Cl", "4e", 0.0368, 0.6795, 0.8187], ["Cl", "4e", 0.0926, 0.7442, 0.6459], ["Cl", "4e", 0.0916, 0.2513, 0.5351], ["Cl", "4e", 0.2195, 0.684, 0.9979], ["Cl", "4e", 0.2792, 0.2272, 0.2522], ["Cl", "4e", 0.4027, 0.6657, 0.2145], ["Cl", "4e", 0.4058, 0.1591, 0.106], ["Cl", "4e", 0.4659, 0.2244, 0.4302]], "relaxed_in": "r²SCAN+rVV10", "starting_structure": "a measured one from the Crystallography Open Database"}, "ground_state": {"method": "r²SCAN+rVV10", "program": "dft", "energy_above_hull_meV_per_atom": 0, "magnetic_order": "antiferromagnetic"}, "notes_on_the_results": {"notes": ["By Löwdin's projections, Re1's d orbitals hold 5.02 electrons, and dxy + dx²−y² − (dxz + dyz)/2 − dz² is +0.50, with z along the axis of Vzz; Re2's d orbitals hold 5.01 electrons, and dxy + dx²−y² − (dxz + dyz)/2 − dz² is +0.49, with z along the axis of Vzz. These counts move charge from anions to cations, so they compare only between sites with like neighbours, and to about 0.03 electron. A positive imbalance makes Vzz more positive, but uneven p orbitals, which aren't counted, often outweigh it.", "The remaining notes are on the crystal's structure and ground state.", "Its volume ends 6% smaller than in the measured structure from which it began. The calculation leaves out thermal and zero-point expansion.", "Where a spin is spread over several atoms, as here, the gap in r²SCAN+rVV10 was typically about half of HSE06's in our tests."]}, "run_times": {"this_property": ["r²SCAN+rVV10 single point with electric field gradients (48 atoms, 36 k-points, spin-polarised, 800 eV cutoff): 17 min on 16 vCPUs (Intel Xeon).", "r²SCAN+rVV10 single point (48 atoms, 36 k-points, spin-polarised): 8.7 min on 16 vCPUs (Intel Xeon).", "Together these used 6.9 vCPU-hours."]}}